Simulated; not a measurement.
{"material": "amorphous La₀.₉Tm₀.₁O₁.₅ on 4H-SiC", "family": "amorphous insulators on GaN and silicon carbide", "design": {"channel": "4H-SiC", "host": "La", "guest": "Tm", "share": 0.1, "nitrogen": 0}, "what": "one cell of amorphous La₀.₉Tm₀.₁O₁.₅", "formula": "La34Tm4O57", "method": "Quenched from the melt with the learned potential PET-MAD, which also gave the vibrations, and relaxed with its cell in r²SCAN (our DFT code). The gap with vibrations is from one snapshot, so its difference from the gap at rest is noisy. A gap is at Γ. It passes over one filled level for every 20 anions, and up to as many empty ones that are spread over fewer than ten atoms. The optical permittivity is from r²SCAN in VASP.", "check_against_measurements": {"summary": "Barriers for holes were compared with 18 photoemission values from three groups, mostly of simple oxides on GaN. A change of insulator within one group's values was 0.63 eV off, against 1.03 eV for predicting no change, but among the metal oxides alone it was hardly better than predicting no change. Barriers for electrons failed the same check (1.6 eV off, no better than no change), and oxynitrides, the interface's own dipole and the other properties are unchecked.", "properties": {"barrier for holes": {"bar": "missed, with an error in a change of 0.63 eV, where 0.5 was allowed and predicting no change gives 1.03", "least_change_taken_as_resolved": "0.65 eV"}}, "failed": {"barrier for electrons": "an error in a change of 1.63 eV, against a bar of 0.50 and 1.60 for predicting no change"}}, "known_limit": "Against 12 measured cases on GaN and SiC, ten of this method's conduction edges were within about 0.8 eV, as often high as low. MgO's was about 3 eV too low, and that of an oxide of Al and Ti 1.5 eV too high. So a change in the barrier for electrons between insulators was no better than predicting none. Where our DFT code holds a lanthanide's 4f shell in the core, it uses pslibrary's PAW files with an added f projector. That projector was set by agreement with VASP, so a repeat in VASP isn't wholly independent.", "caveats": ["The learned potential treated Tm as Lu. DFT has Tm with its 4f shell in the core, so the edges leave out any 4f levels.", "By our own rule, a cell is partly crystallised if its cations' strongest Bragg peak is over half a perfect crystal's. Glassy ones have 0.15 to 0.4 of it, and some lie between.", "The hybrid's gaps of these glasses can miss those of real films by about 2 eV either way. Silica's is 9.9 eV against a measured 8.9 (Afanas'ev and Stesmans, 2000), and MgO's barriers on GaN are 2.3 eV for holes and 0.1 for electrons, against a measured 1.2 and 2.8 (Supardan and colleagues, 2019)."], "quench_ps": 14.1, "partly_crystallised": false, "density_g_cm3": 6.152, "optical_permittivity_zz": 4.049, "gap_ev": {"r2scan": 3.527, "hse06": 4.523, "dielectric_dependent_pbe0": 5.236, "dielectric_dependent_pbe0_with_vibrations": 5.08}, "cations": {"La": {"anions_around": 5.971, "median_bond_angstrom": 2.454}, "Tm": {"anions_around": 6.0, "median_bond_angstrom": 2.214}}, "largest_force_left_ev_angstrom": 0.034, "structure_from_learned_potential": {"lattice_angstrom": [[11.879, 0.0, 0.0], [0.0, 11.879, 0.0], [0.0, 0.0, 11.879]], "sites_fractional": [["O", 0.1859, 0.7443, 0.4556], ["La", 0.8604, 0.1603, 0.2888], ["O", 0.4714, 0.1967, 0.1245], ["O", 0.9514, 0.3463, 0.2502], ["La", 0.8771, 0.3717, 0.0642], ["O", 0.703, 0.3155, 0.9273], ["O", 0.9425, 0.5477, 0.5314], ["O", 0.4406, 0.4537, 0.9518], ["O", 0.2254, 0.312, 0.8206], ["O", 0.2845, 0.0251, 0.6562], ["O", 0.2008, 0.6333, 0.18], ["O", 0.6586, 0.808, 0.3691], ["O", 0.6625, 0.2011, 0.3333], ["La", 0.5861, 0.7234, 0.7529], ["La", 0.3329, 0.3804, 0.6707], ["La", 0.7977, 0.7833, 0.513], ["O", 0.1714, 0.5172, 0.6975], ["La", 0.5585, 0.6582, 0.2777], ["O", 0.1713, 0.1339, 0.1605], ["O", 0.3974, 0.9827, 0.3996], ["La", 0.5621, 0.5266, 0.5315], ["La", 0.4934, 0.3194, 0.2818], ["La", 0.8784, 0.5344, 0.3322], ["Tm", 0.0842, 0.4239, 0.8513], ["O", 0.6821, 0.5127, 0.3604], ["Tm", 0.5786, 0.4128, 0.8315], ["O", 0.4792, 0.3427, 0.496], ["O", 0.0061, 0.2908, 0.9508], ["O", 0.681, 0.5646, 0.844], ["O", 0.9664, 0.3578, 0.7221], ["La", 0.3347, 0.9291, 0.8412], ["La", 0.3101, 0.6238, 0.818], ["O", 0.2246, 0.08, 0.9115], ["La", 0.895, 0.048, 0.5767], ["O", 0.892, 0.5629, 0.1427], ["O", 0.1915, 0.907, 0.2185], ["La", 0.3408, 0.0558, 0.216], ["La", 0.2666, 0.589, 0.3623], ["O", 0.9048, 0.2258, 0.4788], ["O", 0.6965, 0.6469, 0.6052], ["O", 0.273, 0.3625, 0.1047], ["O", 0.4199, 0.4981, 0.2534], ["La", 0.6805, 0.2631, 0.5293], ["La", 0.0839, 0.0012, 0.0633], ["O", 0.4882, 0.8764, 0.6775], ["O", 0.6442, 0.9777, 0.1695], ["La", 0.5456, 0.8493, 0.0313], ["La", 0.3521, 0.8385, 0.5444], ["La", 0.6434, 0.1338, 0.0358], ["O", 0.2042, 0.2548, 0.5842], ["O", 0.1641, 0.8197, 0.9853], ["La", 0.1494, 0.1413, 0.747], ["O", 0.5043, 0.0258, 0.8991], ["La", 0.7746, 0.643, 0.9905], ["La", 0.0403, 0.3669, 0.5385], ["O", 0.8045, 0.9924, 0.4073], ["La", 0.8044, 0.8576, 0.2057], ["O", 0.9716, 0.0532, 0.7684], ["La", 0.3674, 0.1466, 0.5149], ["La", 0.0503, 0.6543, 0.0398], ["O", 0.6742, 0.7224, 0.1336], ["O", 0.4334, 0.7572, 0.8879], ["La", 0.6071, 0.0358, 0.7314], ["O", 0.7559, 0.9121, 0.6605], ["La", 0.0594, 0.8644, 0.3586], ["Tm", 0.3428, 0.5233, 0.0849], ["La", 0.3546, 0.2501, 0.9584], ["La", 0.8528, 0.213, 0.8319], ["La", 0.8617, 0.8858, 0.8337], ["O", 0.4302, 0.6991, 0.1317], ["O", 0.8156, 0.1912, 0.1052], ["O", 0.9877, 0.8702, 0.541], ["O", 0.9124, 0.7159, 0.7327], ["La", 0.0763, 0.6974, 0.6253], ["O", 0.3743, 0.9323, 0.0694], ["O", 0.433, 0.6672, 0.4524], ["La", 0.6071, 0.0009, 0.3743], ["O", 0.4593, 0.2804, 0.7784], ["O", 0.9417, 0.5293, 0.9136], ["O", 0.1538, 0.4408, 0.3938], ["O", 0.4611, 0.5424, 0.7093], ["La", 0.1593, 0.3086, 0.2414], ["O", 0.9045, 0.802, 0.024], ["O", 0.5601, 0.1061, 0.5437], ["O", 0.7584, 0.1586, 0.6687], ["O", 0.7506, 0.051, 0.8864], ["Tm", 0.2773, 0.7924, 0.1174], ["O", 0.6764, 0.4096, 0.6613], ["O", 0.9091, 0.7392, 0.3357], ["La", 0.8343, 0.5278, 0.713], ["O", 0.1939, 0.5481, 0.9539], ["O", 0.2461, 0.7713, 0.7057], ["O", 0.6896, 0.8015, 0.8943], ["O", 0.9597, 0.9849, 0.2172], ["O", 0.3303, 0.2217, 0.3315]]}, "structure_after_r2scan": {"lattice_angstrom": [[11.836, -0.008, 0.092], [-0.008, 12.037, -0.053], [0.092, -0.053, 11.957]], "sites_fractional": [["O", 0.1877, 0.7445, 0.4537], ["La", 0.8589, 0.1604, 0.2872], ["O", 0.4695, 0.195, 0.1256], ["O", 0.9475, 0.3478, 0.2484], ["La", 0.8721, 0.3715, 0.064], ["O", 0.7034, 0.3157, 0.9271], ["O", 0.9428, 0.5472, 0.5317], ["O", 0.4442, 0.4463, 0.9578], ["O", 0.2241, 0.3123, 0.8247], ["O", 0.2875, 0.0279, 0.6613], ["O", 0.2005, 0.6351, 0.1801], ["O", 0.6558, 0.8102, 0.3691], ["O", 0.659, 0.2011, 0.3366], ["La", 0.5861, 0.7222, 0.7564], ["La", 0.3337, 0.379, 0.6758], ["La", 0.795, 0.7851, 0.5114], ["O", 0.1717, 0.5175, 0.6992], ["La", 0.5619, 0.6568, 0.2779], ["O", 0.1672, 0.1333, 0.1633], ["O", 0.3928, 0.9837, 0.4007], ["La", 0.562, 0.5261, 0.5332], ["La", 0.4875, 0.3179, 0.2825], ["La", 0.8811, 0.5331, 0.3312], ["Tm", 0.0823, 0.427, 0.8492], ["O", 0.684, 0.5162, 0.3616], ["Tm", 0.5795, 0.4133, 0.8333], ["O", 0.4786, 0.342, 0.498], ["O", 0.9993, 0.2966, 0.9462], ["O", 0.6806, 0.5655, 0.8459], ["O", 0.9631, 0.3637, 0.7204], ["La", 0.337, 0.9291, 0.8437], ["La", 0.3042, 0.6294, 0.815], ["O", 0.2226, 0.077, 0.9157], ["La", 0.8959, 0.0479, 0.5733], ["O", 0.8911, 0.5624, 0.1415], ["O", 0.1913, 0.9044, 0.2137], ["La", 0.3371, 0.0563, 0.2158], ["La", 0.2674, 0.5886, 0.3604], ["O", 0.9189, 0.2195, 0.4741], ["O", 0.6946, 0.6484, 0.6041], ["O", 0.2739, 0.364, 0.1108], ["O", 0.4227, 0.4978, 0.2537], ["La", 0.6737, 0.2609, 0.5313], ["La", 0.0862, 0.9946, 0.063], ["O", 0.4876, 0.8725, 0.679], ["O", 0.6471, 0.9776, 0.1677], ["La", 0.55, 0.8471, 0.0335], ["La", 0.3552, 0.8369, 0.5431], ["La", 0.6427, 0.1321, 0.0344], ["O", 0.2031, 0.2532, 0.5896], ["O", 0.1698, 0.8154, 0.9803], ["La", 0.1513, 0.1407, 0.7521], ["O", 0.5053, 0.0238, 0.8976], ["La", 0.7797, 0.6463, 0.9867], ["La", 0.0424, 0.3656, 0.5396], ["O", 0.8003, 0.9952, 0.4073], ["La", 0.8057, 0.8571, 0.2062], ["O", 0.9712, 0.0567, 0.7632], ["La", 0.3649, 0.1453, 0.5168], ["La", 0.0525, 0.6537, 0.0411], ["O", 0.6772, 0.7234, 0.1329], ["O", 0.4311, 0.7569, 0.8919], ["La", 0.6078, 0.032, 0.7296], ["O", 0.7575, 0.9118, 0.6604], ["La", 0.0616, 0.861, 0.3559], ["Tm", 0.3445, 0.5227, 0.085], ["La", 0.3535, 0.2536, 0.9608], ["La", 0.8515, 0.2151, 0.8266], ["La", 0.8637, 0.8892, 0.8322], ["O", 0.4341, 0.6968, 0.134], ["O", 0.81, 0.195, 0.1078], ["O", 0.988, 0.8703, 0.5371], ["O", 0.912, 0.7185, 0.7308], ["La", 0.0751, 0.6992, 0.6208], ["O", 0.3797, 0.9314, 0.0735], ["O", 0.4324, 0.6655, 0.4534], ["La", 0.6046, 0.0016, 0.3723], ["O", 0.4603, 0.2815, 0.781], ["O", 0.944, 0.5357, 0.9119], ["O", 0.1533, 0.4419, 0.3928], ["O", 0.4591, 0.5418, 0.7133], ["La", 0.1556, 0.3068, 0.2433], ["O", 0.9089, 0.805, 0.0221], ["O", 0.5571, 0.1033, 0.5452], ["O", 0.7576, 0.1586, 0.6654], ["O", 0.7522, 0.0525, 0.8847], ["Tm", 0.2819, 0.7904, 0.1131], ["O", 0.6759, 0.4113, 0.6594], ["O", 0.9102, 0.7387, 0.3343], ["La", 0.834, 0.5307, 0.7091], ["O", 0.1962, 0.5464, 0.9547], ["O", 0.2439, 0.7713, 0.7016], ["O", 0.692, 0.8028, 0.893], ["O", 0.9596, 0.984, 0.2176], ["O", 0.327, 0.2192, 0.3341]]}, "run_times": ["r²SCAN and HSE06 on the channel's crystal in our DFT code (8 atoms): 8 s on 16 vCPUs (Intel Xeon).", "melt, quench and vibrations of the glass with PET-MAD, 6 runs (95 atoms): 990 to 1,668 s each on 4 vCPUs (AMD EPYC, Intel Xeon).", "r²SCAN relaxation of the glass in our DFT code, 6 runs (95 atoms): 172 to 1,456 s each on 16 vCPUs (AMD EPYC, Intel Xeon).", "levels of the glass in our DFT code, once with HSE06 and twice with dielectric-dependent PBE0, 6 runs (95 atoms): 275 to 495 s each on 16 vCPUs (AMD EPYC, Intel Xeon).", "melt and quench of the insulator on the channel with PET-MAD, 10 runs (265 atoms): 951 to 2,254 s each on 16 vCPUs (AMD EPYC, Intel Xeon).", "r²SCAN relaxation of the stack in our DFT code, 10 runs (361 atoms): 263 to 1,034 s each on 16 vCPUs (AMD EPYC, Intel Xeon)."]}